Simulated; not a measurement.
{"formula": "NaEuGdH6", "space_group": "P3", "property": "band gap", "method": {"name": "HSE06, without phonons or spin–orbit coupling", "program": "our DFT code", "known_error": "In our tests on three rock-salt chalcogenides of divalent europium, HSE06's gap was 1 to 1.5 eV narrower than the measured one, and we have no test on its other compounds."}, "notes": ["The least direct gap is taken within one spin.", "With divalent europium this gap depends on the code: VASP's is usually about 0.3 eV narrower than our DFT code's.", "HSE06's band edges were sought on its k-mesh, at points where the ground state's bands lie at or near their edges, and where its own levels pointed to a narrower gap. So a place that symmetry doesn't fix is usually taken from those bands, and is only rough.", "HSE06 with spin–orbit coupling isn't set up here for magnets.", "Coordinates of k are in the reciprocal axes of the conventional cell.", "The remaining notes are on the crystal's structure and ground state.", "r²SCAN can make the volume of a compound of divalent Eu 5% too small.", "r²SCAN puts europium's filled 4f states too high, so the real gap may be much wider than r²SCAN's.", "r²SCAN can choose the wrong magnetic order, or give one to a crystal that really has none."], "caution": "The crystal's structure or ground state is in some doubt; see the notes after the results.", "values": {"band_gap_eV": 1.71, "gap_type": "indirect, but nearly direct", "valence_top_at": "near k = (0.02, 0.48, 0.16)", "conduction_bottom_at": "near k = (0.33, 0.33, 0.32)", "least_direct_gap_eV": 1.72, "least_direct_gap_at": "near k = (0.33, 0.33, 0.32)", "band_gap_with_spin_orbit_eV": null}, "structure": {"cell": {"a": 5.945, "c": 3.599}, "sites": [["Na", "1a", 0, 0, 0], ["Eu", "1b", "1/3", "2/3", 0.167], ["Gd", "1c", "2/3", "1/3", 0.6551], ["H", "3d", 0.0663, 0.687, 0.6645], ["H", "3d", 0.4183, 0.1042, 0.1548]], "relaxed_in": "r²SCAN", "starting_structure": "a calculated one, made by putting other elements into a structure from the Materials Project or the Crystallography Open Database and relaxing it with the learned potential PET-OMat"}, "ground_state": {"method": "r²SCAN", "program": "our DFT code", "energy_above_hull_meV_per_atom": 0, "band_gap_eV": 0.41, "magnetic_order": "ferromagnetic", "kind_of_order_is_decided_in_this_method": false}, "notes_on_the_results": {"notes": ["Both edges belong to the majority spin.", "The remaining notes are on the crystal's structure and ground state.", "The magnetic order is undecided, since the lowest states are too close to rank with confidence.", "The gap depends on the order: in r²SCAN and on the same k-points, another state, with a net moment of 7.0 μB per formula unit, has a gap that is 0.06 eV wider."]}, "run_times": {"this_property": ["Our DFT code, HSE06 single point with band energies (9 atoms, 72 k-points, bands at 5 k-points, spin-polarised): 47 s on 16 vCPUs (Intel Xeon)."]}}